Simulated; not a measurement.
{"material": "amorphous Nd₀.₇Ti₀.₃O₁.₆₅ on GaN", "family": "amorphous insulators on GaN and silicon carbide", "design": {"channel": "GaN", "host": "Nd", "guest": "Ti", "share": 0.3, "nitrogen": 0}, "what": "one cell of amorphous Nd₀.₇Ti₀.₃O₁.₆₅", "formula": "Nd26Ti11O61", "method": "Quenched from the melt with the learned potential PET-MAD, which also gave the vibrations, and relaxed with its cell in r²SCAN (our DFT code). The gap with vibrations is from one snapshot, so its difference from the gap at rest is noisy. A gap is at Γ. It passes over one filled level for every 20 anions, and up to as many empty ones that are spread over fewer than ten atoms. The optical permittivity is from r²SCAN in VASP.", "check_against_measurements": {"summary": "Barriers for holes were compared with 18 photoemission values from three groups, mostly of simple oxides on GaN. A change of insulator within one group's values was 0.63 eV off, against 1.03 eV for predicting no change, but among the metal oxides alone it was hardly better than predicting no change. Barriers for electrons failed the same check (1.6 eV off, no better than no change), and oxynitrides, the interface's own dipole and the other properties are unchecked.", "properties": {"barrier for holes": {"bar": "missed, with an error in a change of 0.63 eV, where 0.5 was allowed and predicting no change gives 1.03", "least_change_taken_as_resolved": "0.65 eV"}}, "failed": {"barrier for electrons": "an error in a change of 1.63 eV, against a bar of 0.50 and 1.60 for predicting no change"}}, "known_limit": "Against 12 measured cases on GaN and SiC, ten of this method's conduction edges were within about 0.8 eV, as often high as low. MgO's was about 3 eV too low, and that of an oxide of Al and Ti 1.5 eV too high. So a change in the barrier for electrons between insulators was no better than predicting none. Where our DFT code holds a lanthanide's 4f shell in the core, it uses pslibrary's PAW files with an added f projector. That projector was set by agreement with VASP, so a repeat in VASP isn't wholly independent.", "caveats": ["The learned potential treated Nd as La. DFT has Nd with its 4f shell in the core, so the edges leave out any 4f levels.", "By our own rule, a cell is partly crystallised if its cations' strongest Bragg peak is over half a perfect crystal's. Glassy ones have 0.15 to 0.4 of it, and some lie between.", "The hybrid's gaps of these glasses can miss those of real films by about 2 eV either way. Silica's is 9.9 eV against a measured 8.9 (Afanas'ev and Stesmans, 2000), and MgO's barriers on GaN are 2.3 eV for holes and 0.1 for electrons, against a measured 1.2 and 2.8 (Supardan and colleagues, 2019)."], "quench_ps": 14.4, "partly_crystallised": false, "density_g_cm3": 5.79, "optical_permittivity_zz": 4.053, "gap_ev": {"r2scan": 3.858, "hse06": 4.958, "dielectric_dependent_pbe0": 5.689, "dielectric_dependent_pbe0_with_vibrations": 5.038}, "cations": {"Nd": {"anions_around": 6.885, "median_bond_angstrom": 2.435}, "Ti": {"anions_around": 4.636, "median_bond_angstrom": 1.846}}, "largest_force_left_ev_angstrom": 0.029, "structure_from_learned_potential": {"lattice_angstrom": [[11.653, 0.0, 0.0], [0.0, 11.653, 0.0], [0.0, 0.0, 11.653]], "sites_fractional": [["Nd", 0.8802, 0.9479, 0.4295], ["Nd", 0.6723, 0.5806, 0.5807], ["Nd", 0.3169, 0.1951, 0.804], ["Ti", 0.9724, 0.4439, 0.4841], ["Ti", 0.0774, 0.4199, 0.0045], ["O", 0.9503, 0.3224, 0.9473], ["O", 0.7828, 0.5166, 0.9687], ["Nd", 0.3756, 0.4938, 0.4463], ["O", 0.2548, 0.6642, 0.8109], ["O", 0.2764, 0.5991, 0.5715], ["O", 0.4114, 0.1493, 0.9986], ["O", 0.7242, 0.7891, 0.3765], ["O", 0.0044, 0.4103, 0.6349], ["Nd", 0.161, 0.741, 0.486], ["O", 0.0467, 0.6577, 0.6302], ["O", 0.7305, 0.8335, 0.9486], ["O", 0.2432, 0.748, 0.144], ["O", 0.0336, 0.5215, 0.8857], ["Ti", 0.5865, 0.8541, 0.8899], ["O", 0.3371, 0.3842, 0.839], ["Ti", 0.9229, 0.7236, 0.6866], ["O", 0.0299, 0.0332, 0.7717], ["Nd", 0.0746, 0.8736, 0.1783], ["O", 0.065, 0.0087, 0.505], ["Nd", 0.1629, 0.5752, 0.2215], ["O", 0.055, 0.5453, 0.3952], ["Nd", 0.3469, 0.67, 0.9809], ["Nd", 0.048, 0.1426, 0.9437], ["O", 0.2525, 0.844, 0.6286], ["O", 0.0088, 0.4352, 0.1447], ["O", 0.6974, 0.3941, 0.6828], ["O", 0.6224, 0.9651, 0.7876], ["O", 0.1628, 0.2814, 0.0508], ["O", 0.5357, 0.947, 0.0118], ["O", 0.9953, 0.3002, 0.4272], ["Ti", 0.6045, 0.8619, 0.444], ["Nd", 0.8683, 0.647, 0.3029], ["O", 0.7524, 0.6949, 0.1432], ["O", 0.8133, 0.1074, 0.9533], ["O", 0.8494, 0.9353, 0.221], ["Nd", 0.1864, 0.4916, 0.7271], ["O", 0.5036, 0.8943, 0.3248], ["O", 0.5769, 0.4965, 0.4183], ["O", 0.4787, 0.189, 0.4899], ["Nd", 0.1675, 0.8795, 0.7956], ["Nd", 0.3554, 0.3506, 0.083], ["Nd", 0.8393, 0.9718, 0.7898], ["Nd", 0.5299, 0.4258, 0.8155], ["O", 0.1278, 0.2588, 0.7867], ["O", 0.4937, 0.5403, 0.6498], ["Nd", 0.0992, 0.2654, 0.2588], ["O", 0.3636, 0.8691, 0.8938], ["O", 0.9937, 0.7986, 0.3639], ["O", 0.971, 0.9634, 0.031], ["O", 0.9981, 0.6888, 0.1448], ["O", 0.635, 0.3302, 0.9856], ["Nd", 0.658, 0.206, 0.6075], ["Nd", 0.8861, 0.686, 0.9783], ["Ti", 0.1749, 0.0231, 0.3969], ["O", 0.254, 0.164, 0.3792], ["O", 0.0819, 0.0533, 0.2796], ["O", 0.9667, 0.7971, 0.8187], ["O", 0.3374, 0.9473, 0.1486], ["O", 0.5614, 0.7679, 0.5578], ["Nd", 0.8103, 0.3285, 0.0845], ["Ti", 0.3265, 0.2079, 0.5151], ["Nd", 0.0381, 0.1821, 0.6287], ["Ti", 0.3631, 0.9889, 0.0048], ["O", 0.6644, 0.0069, 0.4617], ["O", 0.2372, 0.8888, 0.351], ["O", 0.5328, 0.7062, 0.8611], ["O", 0.8174, 0.6174, 0.7306], ["O", 0.2141, 0.5055, 0.0411], ["O", 0.8309, 0.5069, 0.4622], ["O", 0.8596, 0.8432, 0.6072], ["O", 0.4562, 0.5035, 0.0101], ["O", 0.2893, 0.3495, 0.5638], ["Nd", 0.559, 0.1246, 0.3132], ["Nd", 0.4054, 0.7244, 0.6837], ["Nd", 0.625, 0.5536, 0.087], ["Ti", 0.8511, 0.0491, 0.1077], ["O", 0.6911, 0.2548, 0.4001], ["O", 0.3225, 0.6741, 0.341], ["O", 0.4794, 0.7313, 0.1556], ["O", 0.5329, 0.3242, 0.2445], ["O", 0.7414, 0.4592, 0.2295], ["O", 0.2648, 0.404, 0.2658], ["Nd", 0.653, 0.8618, 0.1662], ["Nd", 0.6083, 0.1374, 0.9415], ["O", 0.5264, 0.2259, 0.7683], ["Nd", 0.8682, 0.4269, 0.7925], ["O", 0.2244, 0.0375, 0.9302], ["Ti", 0.6454, 0.3873, 0.3324], ["Ti", 0.3634, 0.7969, 0.2434], ["O", 0.9299, 0.1748, 0.1518], ["O", 0.6888, 0.0842, 0.1509], ["O", 0.2616, 0.1162, 0.6177], ["O", 0.8368, 0.1348, 0.6583]]}, "structure_after_r2scan": {"lattice_angstrom": [[11.443, 0.051, -0.087], [0.051, 11.438, 0.14], [-0.087, 0.14, 11.513]], "sites_fractional": [["Nd", 0.8841, 0.949, 0.4272], ["Nd", 0.6714, 0.5815, 0.5746], ["Nd", 0.3136, 0.2071, 0.8098], ["Ti", 0.9676, 0.439, 0.4774], ["Ti", 0.0799, 0.4168, 0.0046], ["O", 0.9485, 0.3231, 0.9452], ["O", 0.7839, 0.5196, 0.9632], ["Nd", 0.3745, 0.4829, 0.4518], ["O", 0.2473, 0.6749, 0.8085], ["O", 0.2734, 0.5887, 0.5756], ["O", 0.4122, 0.1566, 0.0021], ["O", 0.7258, 0.7811, 0.3803], ["O", 0.9974, 0.4109, 0.6319], ["Nd", 0.1621, 0.7295, 0.482], ["O", 0.0433, 0.6588, 0.6267], ["O", 0.7329, 0.8342, 0.9375], ["O", 0.2413, 0.7428, 0.1398], ["O", 0.0318, 0.5273, 0.8859], ["Ti", 0.5847, 0.8589, 0.8822], ["O", 0.3337, 0.3994, 0.8368], ["Ti", 0.9225, 0.7294, 0.6877], ["O", 0.0291, 0.0385, 0.7745], ["Nd", 0.0762, 0.8696, 0.1864], ["O", 0.0601, 0.0051, 0.5203], ["Nd", 0.1634, 0.5676, 0.2198], ["O", 0.0526, 0.5443, 0.3915], ["Nd", 0.3448, 0.6698, 0.9775], ["Nd", 0.0466, 0.1431, 0.944], ["O", 0.2566, 0.8448, 0.6113], ["O", 0.0122, 0.4291, 0.1462], ["O", 0.6969, 0.3969, 0.6825], ["O", 0.6217, 0.9797, 0.7841], ["O", 0.168, 0.2752, 0.0526], ["O", 0.5367, 0.9485, 0.0089], ["O", 0.9984, 0.2931, 0.4262], ["Ti", 0.6104, 0.8632, 0.4467], ["Nd", 0.868, 0.6497, 0.2993], ["O", 0.7533, 0.7001, 0.1378], ["O", 0.8139, 0.1062, 0.9519], ["O", 0.8475, 0.9291, 0.2209], ["Nd", 0.1777, 0.4943, 0.731], ["O", 0.5094, 0.9009, 0.3228], ["O", 0.5719, 0.5011, 0.4122], ["O", 0.4812, 0.1789, 0.4947], ["Nd", 0.1756, 0.8905, 0.781], ["Nd", 0.3616, 0.351, 0.0899], ["Nd", 0.8395, 0.9742, 0.7886], ["Nd", 0.5295, 0.4283, 0.8163], ["O", 0.1226, 0.273, 0.7889], ["O", 0.4932, 0.5363, 0.6426], ["Nd", 0.1028, 0.2556, 0.2595], ["O", 0.3623, 0.8731, 0.8914], ["O", 0.9949, 0.7952, 0.3669], ["O", 0.9796, 0.965, 0.036], ["O", 0.0006, 0.6857, 0.1462], ["O", 0.6379, 0.332, 0.9835], ["Nd", 0.656, 0.2105, 0.6131], ["Nd", 0.8904, 0.6876, 0.9776], ["Ti", 0.1708, 0.0118, 0.4099], ["O", 0.2487, 0.1537, 0.3905], ["O", 0.069, 0.046, 0.2946], ["O", 0.9727, 0.8009, 0.8203], ["O", 0.3276, 0.9458, 0.1464], ["O", 0.5652, 0.7707, 0.5654], ["Nd", 0.8125, 0.3291, 0.0833], ["Ti", 0.3279, 0.1936, 0.527], ["Nd", 0.0351, 0.1857, 0.6312], ["Ti", 0.3614, 0.9927, 0.0034], ["O", 0.6781, 0.0083, 0.4578], ["O", 0.2345, 0.8803, 0.3479], ["O", 0.5278, 0.7077, 0.8558], ["O", 0.8126, 0.6225, 0.7264], ["O", 0.2175, 0.5048, 0.0408], ["O", 0.8219, 0.5024, 0.4507], ["O", 0.8549, 0.8532, 0.6095], ["O", 0.4582, 0.5051, 0.0083], ["O", 0.2886, 0.3371, 0.5696], ["Nd", 0.5679, 0.1274, 0.3171], ["Nd", 0.402, 0.7163, 0.6789], ["Nd", 0.6301, 0.5569, 0.0807], ["Ti", 0.8543, 0.0481, 0.1084], ["O", 0.6949, 0.2582, 0.4081], ["O", 0.3194, 0.6617, 0.3406], ["O", 0.4809, 0.7309, 0.155], ["O", 0.5348, 0.3248, 0.2432], ["O", 0.745, 0.4598, 0.2228], ["O", 0.2677, 0.3938, 0.2705], ["Nd", 0.6501, 0.8646, 0.1662], ["Nd", 0.6083, 0.1389, 0.9416], ["O", 0.5224, 0.2308, 0.7703], ["Nd", 0.8667, 0.4312, 0.7911], ["O", 0.2264, 0.0465, 0.921], ["Ti", 0.6492, 0.3919, 0.3326], ["Ti", 0.3607, 0.7911, 0.2412], ["O", 0.9343, 0.1758, 0.152], ["O", 0.6875, 0.0861, 0.1507], ["O", 0.2643, 0.1046, 0.6386], ["O", 0.8371, 0.1453, 0.6644]]}, "run_times": ["r²SCAN and HSE06 on the channel's crystal in our DFT code (4 atoms): 11 s on 16 vCPUs (Intel Xeon).", "melt, quench and vibrations of the glass with PET-MAD, 6 runs (98 atoms): 2,067 to 2,386 s each on 4 vCPUs (AMD EPYC).", "r²SCAN relaxation of the glass in our DFT code, 6 runs (98 atoms): 191 to 723 s each on 16 vCPUs (AMD EPYC, Intel Xeon).", "levels of the glass in our DFT code, once with HSE06 and twice with dielectric-dependent PBE0, 6 runs (98 atoms): 285 to 993 s each on 16 vCPUs (AMD EPYC, Intel Xeon).", "melt and quench of the insulator on the channel with PET-MAD, 10 runs (283 atoms): 814 to 1,801 s each on 16 vCPUs (AMD EPYC, Intel Xeon).", "r²SCAN relaxation of the stack in our DFT code, 10 runs (373 atoms): 473 to 1,385 s each on 16 vCPUs (AMD EPYC, Intel Xeon)."]}